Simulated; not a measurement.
{"formula": "Sr2OTe", "space_group": "P4/nmm", "property": "spin–orbit splittings at the band edges", "method": {"name": "r²SCAN with spin–orbit coupling", "program": "dft", "known_error": "In our tests on 11 semiconductors with no atom heavier than tellurium, r²SCAN's split-off energies were typically 5% under the measured ones (in Carrier and Wei, arXiv:cond-mat/0403409), while its gaps are usually too narrow, and its spin splittings have had only one test against measurement (Sakano et al., arXiv:1205.3005)."}, "notes": ["The bands, and so the gap, were made self-consistent with spin–orbit coupling, with no atom moved.", "The crystal has an inversion, which with time reversal keeps every level twofold, so no band's spins are split.", "The remaining notes are on the crystal's structure and ground state.", "The gap in r²SCAN+rVV10 is typically 20 to 30% too narrow, by our tests.", "With spin–orbit coupling a gap in r²SCAN+rVV10 is usually too narrow, so it needn't be nearer the real one than the gap without."], "caution": "Some of these results are doubtful; see the notes after them.", "values": {"r²SCAN_gap_without_the_coupling_eV": 2.35, "r²SCAN_gap_with_the_coupling_eV": 2.19, "valence_top_at": "Γ", "conduction_bottom_at": "Γ", "valence_spin_splitting_meV": 0, "valence_spin_splitting_coefficient_α_eV_Å": 0, "conduction_spin_splitting_meV": 0, "conduction_spin_splitting_coefficient_α_eV_Å": 0}, "structure": {"origin_choice": 2, "cell": {"a": 4.76, "c": 9.461}, "sites": [["Sr", "2a", 0.75, 0.25, 0], ["Sr", "2c", 0.25, 0.25, 0.3312], ["O", "2c", 0.25, 0.25, 0.0826], ["Te", "2c", 0.25, 0.25, 0.6928]], "relaxed_in": "r²SCAN+rVV10", "starting_structure": "a calculated one, made by putting other elements into a structure from the Materials Project or the Crystallography Open Database and relaxing it with the learned potential PET-OMat"}, "ground_state": {"method": "r²SCAN+rVV10", "program": "dft", "energy_above_hull_meV_per_atom": 1, "magnetic_order": "none"}, "notes_on_the_results": {"notes": ["Without the coupling, the valence edge at Γ has three levels within 135 meV. With it, the second pair of levels there lies 68 meV lower than the first, and the third 342 meV lower. The closest fit to one threefold level has a split-off energy of 292 meV. That doesn't count as a value, since without the coupling another level lies only 272 meV beyond them, and may be among those pairs.", "Without the coupling, the conduction edge isn't a threefold level that lies clear of the other bands, so it gets no split-off energy."]}, "run_times": {"this_property": ["r²SCAN single point, 2 runs (8 atoms): 8 s (75 k-points) and 10 s (192 k-points) on 4 vCPUs (AMD EPYC).", "r²SCAN single point with band energies, 2 runs (8 atoms, 75 k-points): 7 s (bands at 3 k-points) and 12 s (bands at 45 k-points) on 4 vCPUs (AMD EPYC).", "r²SCAN+SOC single point with band energies (8 atoms, 75 k-points, with a search for the band edges over many further k-points): 9 s on 16 vCPUs (AMD EPYC).", "Together these used 4.9 vCPU-minutes."]}}